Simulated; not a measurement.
{"material": "amorphous Y₀.₆La₀.₄O₁.₅ on 4H-SiC", "family": "amorphous insulators on GaN and silicon carbide", "design": {"channel": "4H-SiC", "host": "Y", "guest": "La", "share": 0.4, "nitrogen": 0}, "what": "one periodic stack of amorphous Y₀.₆La₀.₄O₁.₅ and 4H-SiC(0001), with two interfaces", "formula": "La14Y22C120H24O66Si120", "method": "Quenched from the melt with the learned potential PET-MAD, and partly relaxed in r²SCAN with the channel's inner planes held. The barriers use this stack's line-up, HSE06 edges for the channel, and dielectric-dependent PBE0 edges for the vibrating glass. The channel is two mirrored halves, whose backs are capped with hydrogen and face each other across a gap.", "check_against_measurements": {"summary": "Barriers for holes were compared with 18 photoemission values from three groups, mostly of simple oxides on GaN. A change of insulator within one group's values was 0.63 eV off, against 1.03 eV for predicting no change, but among the metal oxides alone it was hardly better than predicting no change. Barriers for electrons failed the same check (1.6 eV off, no better than no change), and oxynitrides, the interface's own dipole and the other properties are unchecked.", "properties": {"barrier for holes": {"bar": "missed, with an error in a change of 0.63 eV, where 0.5 was allowed and predicting no change gives 1.03", "least_change_taken_as_resolved": "0.65 eV"}}, "failed": {"barrier for electrons": "an error in a change of 1.63 eV, against a bar of 0.50 and 1.60 for predicting no change"}}, "known_limit": "Against 12 measured cases on GaN and SiC, ten of this method's conduction edges were within about 0.8 eV, as often high as low. MgO's was about 3 eV too low, and that of an oxide of Al and Ti 1.5 eV too high. So a change in the barrier for electrons between insulators was no better than predicting none.", "caveats": ["By our own rule, a cell is partly crystallised if its cations' strongest Bragg peak is over half a perfect crystal's. Glassy ones have 0.15 to 0.4 of it, and some lie between.", "The hybrid's gaps of these glasses can miss those of real films by about 2 eV either way. Silica's is 9.9 eV against a measured 8.9 (Afanas'ev and Stesmans, 2000), and MgO's barriers on GaN are 2.3 eV for holes and 0.1 for electrons, against a measured 1.2 and 2.8 (Supardan and colleagues, 2019)."], "quench_ps": 13.8, "partly_crystallised": false, "strongest_bragg_peak_of_the_cations": 0.428, "barriers_ev": {"electrons": -0.233, "holes": 2.425}, "r2scan_gap_at_one_k_point_ev": 1.37, "largest_force_left_ev_angstrom": 0.115, "structure_from_learned_potential": {"lattice_angstrom": [[9.228, 5.328, 0.0], [-9.228, 5.328, 0.0], [0.0, 0.0, 45.946]], "sites_fractional": [["Si", 0.0035, 0.5017, 0.5958], ["Si", 0.1756, 0.8406, 0.596], ["Si", 0.0078, 0.0012, 0.5969], ["Si", 0.1683, 0.3325, 0.5968], ["Si", 0.3334, 0.6675, 0.5986], ["Si", 0.342, 0.1692, 0.5976], ["Si", 0.4963, 0.4976, 0.5972], ["Si", 0.6655, 0.8311, 0.5961], ["Si", 0.504, 0.0002, 0.598], ["Si", 0.6731, 0.3429, 0.5964], ["Si", 0.8382, 0.6706, 0.594], ["Si", 0.8352, 0.1655, 0.5978], ["C", 0.1697, 0.669, 0.5831], ["C", 0.3413, 0.0044, 0.5829], ["C", 0.1729, 0.1683, 0.5834], ["C", 0.3328, 0.5012, 0.5834], ["C", 0.5005, 0.8333, 0.5833], ["C", 0.5032, 0.3362, 0.5828], ["C", 0.666, 0.6648, 0.583], ["C", 0.8361, 0.9994, 0.5838], ["C", 0.67, 0.1697, 0.5843], ["C", 0.839, 0.5038, 0.5817], ["C", 0.0059, 0.8366, 0.5819], ["C", 0.0007, 0.3323, 0.5833], ["Si", 0.1674, 0.6671, 0.5419], ["Si", 0.335, 0.001, 0.5419], ["Si", 0.168, 0.1669, 0.5421], ["Si", 0.3332, 0.5004, 0.5421], ["Si", 0.4995, 0.8333, 0.5421], ["Si", 0.5001, 0.3336, 0.5419], ["Si", 0.6658, 0.666, 0.5417], ["Si", 0.8338, 0.0001, 0.5422], ["Si", 0.667, 0.1669, 0.5424], ["Si", 0.8343, 0.5004, 0.5412], ["Si", 0.0012, 0.8342, 0.5413], ["Si", 0.9998, 0.3328, 0.5419], ["C", 0.1667, 0.5, 0.5281], ["C", 0.3333, 0.8333, 0.5281], ["C", 0.1667, 1.0, 0.5281], ["C", 0.3333, 0.3333, 0.5281], ["C", 0.5, 0.6667, 0.5281], ["C", 0.5, 0.1667, 0.5281], ["C", 0.6667, 0.5, 0.5281], ["C", 0.8333, 0.8333, 0.5281], ["C", 0.6667, 1.0, 0.5281], ["C", 0.8333, 0.3333, 0.5281], ["C", 0.0, 0.6667, 0.5281], ["C", 0.0, 0.1667, 0.5281], ["Si", 0.1667, 0.5, 0.4868], ["Si", 0.3333, 0.8333, 0.4868], ["Si", 0.1667, 1.0, 0.4868], ["Si", 0.3333, 0.3333, 0.4868], ["Si", 0.5, 0.6667, 0.4868], ["Si", 0.5, 0.1667, 0.4868], ["Si", 0.6667, 0.5, 0.4868], ["Si", 0.8333, 0.8333, 0.4868], ["Si", 0.6667, 1.0, 0.4868], ["Si", 0.8333, 0.3333, 0.4868], ["Si", 0.0, 0.6667, 0.4868], ["Si", 0.0, 0.1667, 0.4868], ["C", 0.1667, 0.6667, 0.4731], ["C", 0.3333, 0.0, 0.4731], ["C", 0.1667, 0.1667, 0.4731], ["C", 0.3333, 0.5, 0.4731], ["C", 0.5, 0.8333, 0.4731], ["C", 0.5, 0.3333, 0.4731], ["C", 0.6667, 0.6667, 0.4731], ["C", 0.8333, 0.0, 0.4731], ["C", 0.6667, 0.1667, 0.4731], ["C", 0.8333, 0.5, 0.4731], ["C", 0.0, 0.8333, 0.4731], ["C", 0.0, 0.3333, 0.4731], ["Si", 0.1667, 0.6667, 0.432], ["Si", 0.3333, 0.0, 0.432], ["Si", 0.1667, 0.1667, 0.432], ["Si", 0.3333, 0.5, 0.432], ["Si", 0.5, 0.8333, 0.432], ["Si", 0.5, 0.3333, 0.432], ["Si", 0.6667, 0.6667, 0.432], ["Si", 0.8333, 0.0, 0.432], ["Si", 0.6667, 0.1667, 0.432], ["Si", 0.8333, 0.5, 0.432], ["Si", 0.0, 0.8333, 0.432], ["Si", 0.0, 0.3333, 0.432], ["C", 1.0, 0.5, 0.4185], ["C", 0.1667, 0.8333, 0.4185], ["C", 0.0, 0.0, 0.4185], ["C", 0.1667, 0.3333, 0.4185], ["C", 0.3333, 0.6667, 0.4185], ["C", 0.3333, 0.1667, 0.4185], ["C", 0.5, 0.5, 0.4185], ["C", 0.6667, 0.8333, 0.4185], ["C", 0.5, 1.0, 0.4185], ["C", 0.6667, 0.3333, 0.4185], ["C", 0.8333, 0.6667, 0.4185], ["C", 0.8333, 0.1667, 0.4185], ["Si", 1.0, 0.5, 0.3772], ["Si", 0.1667, 0.8333, 0.3772], ["Si", 0.0, 0.0, 0.3772], ["Si", 0.1667, 0.3333, 0.3772], ["Si", 0.3333, 0.6667, 0.3772], ["Si", 0.3333, 0.1667, 0.3772], ["Si", 0.5, 0.5, 0.3772], ["Si", 0.6667, 0.8333, 0.3772], ["Si", 0.5, 1.0, 0.3772], ["Si", 0.6667, 0.3333, 0.3772], ["Si", 0.8333, 0.6667, 0.3772], ["Si", 0.8333, 0.1667, 0.3772], ["C", 0.1667, 0.6667, 0.3635], ["C", 0.3333, 0.0, 0.3635], ["C", 0.1667, 0.1667, 0.3635], ["C", 0.3333, 0.5, 0.3635], ["C", 0.5, 0.8333, 0.3635], ["C", 0.5, 0.3333, 0.3635], ["C", 0.6667, 0.6667, 0.3635], ["C", 0.8333, 0.0, 0.3635], ["C", 0.6667, 0.1667, 0.3635], ["C", 0.8333, 0.5, 0.3635], ["C", 0.0, 0.8333, 0.3635], ["C", 0.0, 0.3333, 0.3635], ["H", 0.1667, 0.6667, 0.3402], ["H", 0.3333, 0.0, 0.3402], ["H", 0.1667, 0.1667, 0.3402], ["H", 0.3333, 0.5, 0.3402], ["H", 0.5, 0.8333, 0.3402], ["H", 0.5, 0.3333, 0.3402], ["H", 0.6667, 0.6667, 0.3402], ["H", 0.8333, 0.0, 0.3402], ["H", 0.6667, 0.1667, 0.3402], ["H", 0.8333, 0.5, 0.3402], ["H", 0.0, 0.8333, 0.3402], ["H", 0.0, 0.3333, 0.3402], ["Si", 0.9988, 0.5011, 0.0008], ["Si", 0.17, 0.8375, 0.0002], ["Si", 0.0002, 0.9996, 0.9976], ["Si", 0.1649, 0.3347, 0.9982], ["Si", 0.327, 0.6667, 0.0014], ["Si", 0.3352, 0.17, 0.9999], ["Si", 0.4989, 0.5003, 0.9989], ["Si", 0.6614, 0.8312, 0.9992], ["Si", 0.4996, 0.9987, 0.0056], ["Si", 0.6643, 0.3294, 0.9991], ["Si", 0.836, 0.6667, 0.998], ["Si", 0.8307, 0.1606, 0.9982], ["C", 0.1633, 0.6683, 0.015], ["C", 0.3344, 0.0035, 0.0148], ["C", 0.1657, 0.1672, 0.0126], ["C", 0.3314, 0.4997, 0.0133], ["C", 0.4974, 0.8308, 0.015], ["C", 0.5008, 0.3347, 0.0136], ["C", 0.6672, 0.6668, 0.0126], ["C", 0.8322, 0.997, 0.0127], ["C", 0.6688, 0.1661, 0.014], ["C", 0.8301, 0.4981, 0.0134], ["C", 0.0008, 0.8348, 0.0128], ["C", 0.9969, 0.3306, 0.0129], ["Si", 0.1656, 0.6668, 0.0552], ["Si", 0.3334, 0.0007, 0.0556], ["Si", 0.1662, 0.1668, 0.054], ["Si", 0.3328, 0.4993, 0.0544], ["Si", 0.4999, 0.8328, 0.0556], ["Si", 0.5003, 0.3341, 0.0545], ["Si", 0.6672, 0.6667, 0.054], ["Si", 0.8337, 0.9995, 0.0541], ["Si", 0.6677, 0.167, 0.0551], ["Si", 0.8324, 0.4999, 0.0544], ["Si", 0.9996, 0.8335, 0.0541], ["Si", 0.9994, 0.3324, 0.0542], ["C", 0.1667, 0.5, 0.0684], ["C", 0.3333, 0.8333, 0.0684], ["C", 0.1667, 1.0, 0.0684], ["C", 0.3333, 0.3333, 0.0684], ["C", 0.5, 0.6667, 0.0684], ["C", 0.5, 0.1667, 0.0684], ["C", 0.6667, 0.5, 0.0684], ["C", 0.8333, 0.8333, 0.0684], ["C", 0.6667, 1.0, 0.0684], ["C", 0.8333, 0.3333, 0.0684], ["C", 0.0, 0.6667, 0.0684], ["C", 0.0, 0.1667, 0.0684], ["Si", 0.1667, 0.5, 0.1096], ["Si", 0.3333, 0.8333, 0.1096], ["Si", 0.1667, 1.0, 0.1096], ["Si", 0.3333, 0.3333, 0.1096], ["Si", 0.5, 0.6667, 0.1096], ["Si", 0.5, 0.1667, 0.1096], ["Si", 0.6667, 0.5, 0.1096], ["Si", 0.8333, 0.8333, 0.1096], ["Si", 0.6667, 1.0, 0.1096], ["Si", 0.8333, 0.3333, 0.1096], ["Si", 0.0, 0.6667, 0.1096], ["Si", 0.0, 0.1667, 0.1096], ["C", 0.1667, 0.6667, 0.1233], ["C", 0.3333, 0.0, 0.1233], ["C", 0.1667, 0.1667, 0.1233], ["C", 0.3333, 0.5, 0.1233], ["C", 0.5, 0.8333, 0.1233], ["C", 0.5, 0.3333, 0.1233], ["C", 0.6667, 0.6667, 0.1233], ["C", 0.8333, 0.0, 0.1233], ["C", 0.6667, 0.1667, 0.1233], ["C", 0.8333, 0.5, 0.1233], ["C", 0.0, 0.8333, 0.1233], ["C", 0.0, 0.3333, 0.1233], ["Si", 0.1667, 0.6667, 0.1644], ["Si", 0.3333, 0.0, 0.1644], ["Si", 0.1667, 0.1667, 0.1644], ["Si", 0.3333, 0.5, 0.1644], ["Si", 0.5, 0.8333, 0.1644], ["Si", 0.5, 0.3333, 0.1644], ["Si", 0.6667, 0.6667, 0.1644], ["Si", 0.8333, 0.0, 0.1644], ["Si", 0.6667, 0.1667, 0.1644], ["Si", 0.8333, 0.5, 0.1644], ["Si", 0.0, 0.8333, 0.1644], ["Si", 0.0, 0.3333, 0.1644], ["C", 1.0, 0.5, 0.178], ["C", 0.1667, 0.8333, 0.178], ["C", 0.0, 0.0, 0.178], ["C", 0.1667, 0.3333, 0.178], ["C", 0.3333, 0.6667, 0.178], ["C", 0.3333, 0.1667, 0.178], ["C", 0.5, 0.5, 0.178], ["C", 0.6667, 0.8333, 0.178], ["C", 0.5, 1.0, 0.178], ["C", 0.6667, 0.3333, 0.178], ["C", 0.8333, 0.6667, 0.178], ["C", 0.8333, 0.1667, 0.178], ["Si", 1.0, 0.5, 0.2192], ["Si", 0.1667, 0.8333, 0.2192], ["Si", 0.0, 0.0, 0.2192], ["Si", 0.1667, 0.3333, 0.2192], ["Si", 0.3333, 0.6667, 0.2192], ["Si", 0.3333, 0.1667, 0.2192], ["Si", 0.5, 0.5, 0.2192], ["Si", 0.6667, 0.8333, 0.2192], ["Si", 0.5, 1.0, 0.2192], ["Si", 0.6667, 0.3333, 0.2192], ["Si", 0.8333, 0.6667, 0.2192], ["Si", 0.8333, 0.1667, 0.2192], ["C", 0.1667, 0.6667, 0.2329], ["C", 0.3333, 0.0, 0.2329], ["C", 0.1667, 0.1667, 0.2329], ["C", 0.3333, 0.5, 0.2329], ["C", 0.5, 0.8333, 0.2329], ["C", 0.5, 0.3333, 0.2329], ["C", 0.6667, 0.6667, 0.2329], ["C", 0.8333, 0.0, 0.2329], ["C", 0.6667, 0.1667, 0.2329], ["C", 0.8333, 0.5, 0.2329], ["C", 0.0, 0.8333, 0.2329], ["C", 0.0, 0.3333, 0.2329], ["H", 0.1667, 0.6667, 0.2562], ["H", 0.3333, 0.0, 0.2562], ["H", 0.1667, 0.1667, 0.2562], ["H", 0.3333, 0.5, 0.2562], ["H", 0.5, 0.8333, 0.2562], ["H", 0.5, 0.3333, 0.2562], ["H", 0.6667, 0.6667, 0.2562], ["H", 0.8333, 0.0, 0.2562], ["H", 0.6667, 0.1667, 0.2562], ["H", 0.8333, 0.5, 0.2562], ["H", 0.0, 0.8333, 0.2562], ["H", 0.0, 0.3333, 0.2562], ["Y", 0.407, 0.9682, 0.8015], ["O", 0.9529, 0.1427, 0.6914], ["O", 0.0061, 0.186, 0.9074], ["Y", 0.7363, 0.6279, 0.7899], ["Y", 0.8496, 0.978, 0.6591], ["Y", 0.0064, 0.3415, 0.663], ["Y", 0.078, 0.6555, 0.7826], ["O", 0.1851, 0.8535, 0.6312], ["O", 0.6821, 0.705, 0.9155], ["O", 0.8387, 0.3516, 0.6892], ["O", 0.5819, 0.1517, 0.8938], ["O", 0.1847, 0.5018, 0.778], ["O", 0.6405, 0.4731, 0.8756], ["O", 0.9733, 0.3467, 0.847], ["O", 0.199, 0.4249, 0.6941], ["O", 0.1565, 0.5143, 0.9108], ["Y", 0.6689, 0.6049, 0.6615], ["La", 0.3109, 0.8244, 0.8669], ["O", 0.0045, 0.5072, 0.9657], ["O", 0.3188, 0.6787, 0.9668], ["O", 0.7033, 0.9363, 0.8894], ["La", 0.6285, 0.7034, 0.8691], ["O", 0.848, 0.6639, 0.9628], ["La", 0.8065, 0.1626, 0.7267], ["O", 0.1521, 0.1747, 0.7754], ["La", 0.4432, 0.2339, 0.8717], ["Y", 0.0219, 0.6903, 0.6542], ["O", 0.2511, 0.7412, 0.8162], ["La", 0.8686, 0.5223, 0.8586], ["O", 0.0047, 0.5031, 0.6319], ["Y", 0.336, 0.234, 0.8038], ["O", 0.5948, 0.727, 0.783], ["O", 0.7982, 0.7116, 0.8361], ["O", 0.5389, 0.4142, 0.7889], ["Y", 0.215, 0.5568, 0.7297], ["O", 0.8847, 0.6919, 0.6877], ["Y", 0.4891, 0.8196, 0.6649], ["O", 0.6705, 0.2973, 0.7392], ["O", 0.5597, 0.9075, 0.8284], ["Y", 0.6833, 0.2834, 0.7878], ["O", 0.5546, 0.41, 0.6903], ["O", 0.6405, 0.8329, 0.9643], ["La", 0.4466, 0.0421, 0.9381], ["O", 0.2582, 0.3595, 0.8297], ["Y", 0.6284, 0.7604, 0.7326], ["La", 0.7331, 0.1163, 0.861], ["La", 0.3019, 0.2934, 0.6675], ["O", 0.1634, 0.3274, 0.6324], ["O", 0.6639, 0.7837, 0.6857], ["La", 0.4018, 0.6125, 0.9304], ["O", 0.6585, 0.8221, 0.6321], ["O", 0.6541, 0.3082, 0.964], ["O", 0.3603, 0.1767, 0.6333], ["O", 0.4205, 0.1417, 0.771], ["Y", 0.1928, 0.1814, 0.932], ["O", 0.3682, 0.6279, 0.8636], ["O", 0.3368, 0.1286, 0.7123], ["O", 0.3398, 0.1665, 0.9647], ["O", 0.5106, 0.9964, 0.634], ["Y", 0.0428, 0.279, 0.8051], ["O", 0.2658, 0.0361, 0.8314], ["Y", 0.7296, 0.9631, 0.7928], ["O", 0.572, 0.9966, 0.7662], ["Y", 0.8049, 0.9425, 0.9319], ["Y", 0.0171, 0.9025, 0.8326], ["O", 0.6848, 0.3683, 0.6314], ["O", 0.1938, 0.8584, 0.9655], ["Y", 0.4884, 0.3301, 0.738], ["La", 0.3798, 0.6162, 0.8115], ["O", 0.9194, 0.0454, 0.8244], ["O", 0.6807, 0.5866, 0.7409], ["O", 0.4109, 0.7506, 0.7174], ["La", 0.5817, 0.2026, 0.6656], ["La", 0.6757, 0.4877, 0.9304], ["O", 0.4833, 0.4895, 0.6331], ["O", 0.5741, 0.1833, 0.8284], ["O", 0.0244, 0.5725, 0.7367], ["O", 0.0633, 0.7535, 0.8674], ["O", 0.2895, 0.0687, 0.9063], ["Y", 0.9635, 0.3379, 0.934], ["O", 0.9998, 0.0033, 0.9616], ["O", 0.9837, 0.8156, 0.7873], ["O", 0.8447, 0.6773, 0.6297], ["Y", 0.1755, 0.3904, 0.875], ["O", 0.8207, 0.1469, 0.9625], ["O", 0.237, 0.8553, 0.7597], ["Y", 0.8204, 0.5123, 0.717], ["O", 0.8436, 0.2084, 0.7808], ["O", 0.3361, 0.3622, 0.9013], ["La", 0.0773, 0.9793, 0.7481], ["O", 0.8282, 0.9496, 0.7478], ["O", 0.0161, 0.9996, 0.6324], ["La", 0.088, 0.692, 0.9296], ["O", 0.5935, 0.0283, 0.6964], ["O", 0.8391, 0.1587, 0.6342], ["O", 0.878, 0.4752, 0.9089], ["O", 0.8525, 0.504, 0.8005], ["O", 0.4967, 0.5005, 0.9636], ["Y", 0.4219, 0.9827, 0.7319], ["O", 0.3458, 0.8178, 0.9141], ["O", 0.3341, 0.6731, 0.6342], ["O", 0.1601, 0.336, 0.9625]]}, "structure_after_r2scan": {"lattice_angstrom": [[9.228, 5.328, 0.0], [-9.228, 5.328, 0.0], [0.0, 0.0, 45.946]], "sites_fractional": [["Si", 0.0019, 0.5007, 0.5955], ["Si", 0.1729, 0.8384, 0.596], ["Si", 0.0064, 0.0006, 0.5969], ["Si", 0.1671, 0.3318, 0.5963], ["Si", 0.3316, 0.666, 0.5979], ["Si", 0.3404, 0.1675, 0.5973], ["Si", 0.4946, 0.496, 0.5968], ["Si", 0.6637, 0.8297, 0.5958], ["Si", 0.5018, 0.9987, 0.5975], ["Si", 0.6716, 0.3419, 0.596], ["Si", 0.8363, 0.6695, 0.594], ["Si", 0.8332, 0.1646, 0.5975], ["C", 0.1682, 0.6679, 0.5829], ["C", 0.3387, 0.0023, 0.5828], ["C", 0.1716, 0.1673, 0.5833], ["C", 0.3317, 0.5002, 0.5832], ["C", 0.4993, 0.8324, 0.583], ["C", 0.5018, 0.3348, 0.5826], ["C", 0.6646, 0.6638, 0.5829], ["C", 0.8347, 0.9986, 0.5838], ["C", 0.6683, 0.1687, 0.5842], ["C", 0.8376, 0.5032, 0.5816], ["C", 0.004, 0.8356, 0.5821], ["C", 0.9995, 0.3314, 0.5833], ["Si", 0.1671, 0.6669, 0.5419], ["Si", 0.3345, 0.0006, 0.5419], ["Si", 0.1678, 0.1666, 0.5421], ["Si", 0.3329, 0.5001, 0.542], ["Si", 0.4993, 0.833, 0.542], ["Si", 0.4999, 0.3334, 0.5418], ["Si", 0.6656, 0.6657, 0.5416], ["Si", 0.8336, 0.9998, 0.5421], ["Si", 0.6667, 0.1667, 0.5423], ["Si", 0.8342, 0.5004, 0.5411], ["Si", 0.001, 0.834, 0.5414], ["Si", 0.9996, 0.3327, 0.5419], ["C", 0.1667, 0.5, 0.5281], ["C", 0.3333, 0.8333, 0.5281], ["C", 0.1667, 1.0, 0.5281], ["C", 0.3333, 0.3333, 0.5281], ["C", 0.5, 0.6667, 0.5281], ["C", 0.5, 0.1667, 0.5281], ["C", 0.6667, 0.5, 0.5281], ["C", 0.8333, 0.8333, 0.5281], ["C", 0.6667, 1.0, 0.5281], ["C", 0.8333, 0.3333, 0.5281], ["C", 0.0, 0.6667, 0.5281], ["C", 0.0, 0.1667, 0.5281], ["Si", 0.1667, 0.5, 0.4868], ["Si", 0.3333, 0.8333, 0.4868], ["Si", 0.1667, 1.0, 0.4868], ["Si", 0.3333, 0.3333, 0.4868], ["Si", 0.5, 0.6667, 0.4868], ["Si", 0.5, 0.1667, 0.4868], ["Si", 0.6667, 0.5, 0.4868], ["Si", 0.8333, 0.8333, 0.4868], ["Si", 0.6667, 1.0, 0.4868], ["Si", 0.8333, 0.3333, 0.4868], ["Si", 0.0, 0.6667, 0.4868], ["Si", 0.0, 0.1667, 0.4868], ["C", 0.1667, 0.6667, 0.4731], ["C", 0.3333, 0.0, 0.4731], ["C", 0.1667, 0.1667, 0.4731], ["C", 0.3333, 0.5, 0.4731], ["C", 0.5, 0.8333, 0.4731], ["C", 0.5, 0.3333, 0.4731], ["C", 0.6667, 0.6667, 0.4731], ["C", 0.8333, 0.0, 0.4731], ["C", 0.6667, 0.1667, 0.4731], ["C", 0.8333, 0.5, 0.4731], ["C", 0.0, 0.8333, 0.4731], ["C", 0.0, 0.3333, 0.4731], ["Si", 0.1667, 0.6667, 0.432], ["Si", 0.3333, 0.0, 0.432], ["Si", 0.1667, 0.1667, 0.432], ["Si", 0.3333, 0.5, 0.432], ["Si", 0.5, 0.8333, 0.432], ["Si", 0.5, 0.3333, 0.432], ["Si", 0.6667, 0.6667, 0.432], ["Si", 0.8333, 0.0, 0.432], ["Si", 0.6667, 0.1667, 0.432], ["Si", 0.8333, 0.5, 0.432], ["Si", 0.0, 0.8333, 0.432], ["Si", 0.0, 0.3333, 0.432], ["C", 1.0, 0.5, 0.4185], ["C", 0.1667, 0.8333, 0.4185], ["C", 0.0, 0.0, 0.4185], ["C", 0.1667, 0.3333, 0.4185], ["C", 0.3333, 0.6667, 0.4185], ["C", 0.3333, 0.1667, 0.4185], ["C", 0.5, 0.5, 0.4185], ["C", 0.6667, 0.8333, 0.4185], ["C", 0.5, 1.0, 0.4185], ["C", 0.6667, 0.3333, 0.4185], ["C", 0.8333, 0.6667, 0.4185], ["C", 0.8333, 0.1667, 0.4185], ["Si", 1.0, 0.5, 0.3772], ["Si", 0.1667, 0.8333, 0.3772], ["Si", 0.0, 0.0, 0.3772], ["Si", 0.1667, 0.3333, 0.3772], ["Si", 0.3333, 0.6667, 0.3772], ["Si", 0.3333, 0.1667, 0.3772], ["Si", 0.5, 0.5, 0.3772], ["Si", 0.6667, 0.8333, 0.3772], ["Si", 0.5, 1.0, 0.3772], ["Si", 0.6667, 0.3333, 0.3772], ["Si", 0.8333, 0.6667, 0.3772], ["Si", 0.8333, 0.1667, 0.3772], ["C", 0.1667, 0.6667, 0.3635], ["C", 0.3333, 0.0, 0.3635], ["C", 0.1667, 0.1667, 0.3635], ["C", 0.3333, 0.5, 0.3635], ["C", 0.5, 0.8333, 0.3635], ["C", 0.5, 0.3333, 0.3635], ["C", 0.6667, 0.6667, 0.3635], ["C", 0.8333, 0.0, 0.3635], ["C", 0.6667, 0.1667, 0.3635], ["C", 0.8333, 0.5, 0.3635], ["C", 0.0, 0.8333, 0.3635], ["C", 0.0, 0.3333, 0.3635], ["H", 0.1667, 0.6667, 0.3402], ["H", 0.3333, 0.0, 0.3402], ["H", 0.1667, 0.1667, 0.3402], ["H", 0.3333, 0.5, 0.3402], ["H", 0.5, 0.8333, 0.3402], ["H", 0.5, 0.3333, 0.3402], ["H", 0.6667, 0.6667, 0.3402], ["H", 0.8333, 0.0, 0.3402], ["H", 0.6667, 0.1667, 0.3402], ["H", 0.8333, 0.5, 0.3402], ["H", 0.0, 0.8333, 0.3402], ["H", 0.0, 0.3333, 0.3402], ["Si", 0.9973, 0.4996, 0.0007], ["Si", 0.1676, 0.835, 0.0001], ["Si", 0.9988, 0.9984, 0.9976], ["Si", 0.1643, 0.3344, 0.9982], ["Si", 0.3251, 0.6654, 0.0013], ["Si", 0.3342, 0.1707, 0.9999], ["Si", 0.4981, 0.4998, 0.999], ["Si", 0.6611, 0.8311, 0.9994], ["Si", 0.4991, 0.998, 0.0101], ["Si", 0.6626, 0.3294, 0.999], ["Si", 0.8351, 0.666, 0.9979], ["Si", 0.8302, 0.1595, 0.9983], ["C", 0.162, 0.6669, 0.0148], ["C", 0.3336, 0.0024, 0.0144], ["C", 0.1646, 0.1665, 0.0124], ["C", 0.331, 0.4997, 0.0132], ["C", 0.4962, 0.8299, 0.015], ["C", 0.4997, 0.3342, 0.0136], ["C", 0.6666, 0.6666, 0.0123], ["C", 0.8314, 0.9964, 0.0127], ["C", 0.6675, 0.1653, 0.0137], ["C", 0.8292, 0.4973, 0.0131], ["C", 0.9999, 0.8339, 0.0126], ["C", 0.996, 0.3299, 0.0127], ["Si", 0.1648, 0.6661, 0.0551], ["Si", 0.3326, 0.0004, 0.056], ["Si", 0.166, 0.1671, 0.0539], ["Si", 0.3323, 0.499, 0.0543], ["Si", 0.4995, 0.8318, 0.0562], ["Si", 0.5001, 0.3344, 0.0544], ["Si", 0.6674, 0.6667, 0.0539], ["Si", 0.8339, 0.9993, 0.0541], ["Si", 0.6681, 0.1675, 0.0556], ["Si", 0.8321, 0.4999, 0.0542], ["Si", 0.9992, 0.8329, 0.054], ["Si", 0.9995, 0.3321, 0.0541], ["C", 0.1667, 0.5, 0.0684], ["C", 0.3333, 0.8333, 0.0684], ["C", 0.1667, 1.0, 0.0684], ["C", 0.3333, 0.3333, 0.0684], ["C", 0.5, 0.6667, 0.0684], ["C", 0.5, 0.1667, 0.0684], ["C", 0.6667, 0.5, 0.0684], ["C", 0.8333, 0.8333, 0.0684], ["C", 0.6667, 1.0, 0.0684], ["C", 0.8333, 0.3333, 0.0684], ["C", 0.0, 0.6667, 0.0684], ["C", 0.0, 0.1667, 0.0684], ["Si", 0.1667, 0.5, 0.1096], ["Si", 0.3333, 0.8333, 0.1096], ["Si", 0.1667, 1.0, 0.1096], ["Si", 0.3333, 0.3333, 0.1096], ["Si", 0.5, 0.6667, 0.1096], ["Si", 0.5, 0.1667, 0.1096], ["Si", 0.6667, 0.5, 0.1096], ["Si", 0.8333, 0.8333, 0.1096], ["Si", 0.6667, 1.0, 0.1096], ["Si", 0.8333, 0.3333, 0.1096], ["Si", 0.0, 0.6667, 0.1096], ["Si", 0.0, 0.1667, 0.1096], ["C", 0.1667, 0.6667, 0.1233], ["C", 0.3333, 0.0, 0.1233], ["C", 0.1667, 0.1667, 0.1233], ["C", 0.3333, 0.5, 0.1233], ["C", 0.5, 0.8333, 0.1233], ["C", 0.5, 0.3333, 0.1233], ["C", 0.6667, 0.6667, 0.1233], ["C", 0.8333, 0.0, 0.1233], ["C", 0.6667, 0.1667, 0.1233], ["C", 0.8333, 0.5, 0.1233], ["C", 0.0, 0.8333, 0.1233], ["C", 0.0, 0.3333, 0.1233], ["Si", 0.1667, 0.6667, 0.1644], ["Si", 0.3333, 0.0, 0.1644], ["Si", 0.1667, 0.1667, 0.1644], ["Si", 0.3333, 0.5, 0.1644], ["Si", 0.5, 0.8333, 0.1644], ["Si", 0.5, 0.3333, 0.1644], ["Si", 0.6667, 0.6667, 0.1644], ["Si", 0.8333, 0.0, 0.1644], ["Si", 0.6667, 0.1667, 0.1644], ["Si", 0.8333, 0.5, 0.1644], ["Si", 0.0, 0.8333, 0.1644], ["Si", 0.0, 0.3333, 0.1644], ["C", 1.0, 0.5, 0.178], ["C", 0.1667, 0.8333, 0.178], ["C", 0.0, 0.0, 0.178], ["C", 0.1667, 0.3333, 0.178], ["C", 0.3333, 0.6667, 0.178], ["C", 0.3333, 0.1667, 0.178], ["C", 0.5, 0.5, 0.178], ["C", 0.6667, 0.8333, 0.178], ["C", 0.5, 1.0, 0.178], ["C", 0.6667, 0.3333, 0.178], ["C", 0.8333, 0.6667, 0.178], ["C", 0.8333, 0.1667, 0.178], ["Si", 1.0, 0.5, 0.2192], ["Si", 0.1667, 0.8333, 0.2192], ["Si", 0.0, 0.0, 0.2192], ["Si", 0.1667, 0.3333, 0.2192], ["Si", 0.3333, 0.6667, 0.2192], ["Si", 0.3333, 0.1667, 0.2192], ["Si", 0.5, 0.5, 0.2192], ["Si", 0.6667, 0.8333, 0.2192], ["Si", 0.5, 1.0, 0.2192], ["Si", 0.6667, 0.3333, 0.2192], ["Si", 0.8333, 0.6667, 0.2192], ["Si", 0.8333, 0.1667, 0.2192], ["C", 0.1667, 0.6667, 0.2329], ["C", 0.3333, 0.0, 0.2329], ["C", 0.1667, 0.1667, 0.2329], ["C", 0.3333, 0.5, 0.2329], ["C", 0.5, 0.8333, 0.2329], ["C", 0.5, 0.3333, 0.2329], ["C", 0.6667, 0.6667, 0.2329], ["C", 0.8333, 0.0, 0.2329], ["C", 0.6667, 0.1667, 0.2329], ["C", 0.8333, 0.5, 0.2329], ["C", 0.0, 0.8333, 0.2329], ["C", 0.0, 0.3333, 0.2329], ["H", 0.1667, 0.6667, 0.2562], ["H", 0.3333, 0.0, 0.2562], ["H", 0.1667, 0.1667, 0.2562], ["H", 0.3333, 0.5, 0.2562], ["H", 0.5, 0.8333, 0.2562], ["H", 0.5, 0.3333, 0.2562], ["H", 0.6667, 0.6667, 0.2562], ["H", 0.8333, 0.0, 0.2562], ["H", 0.6667, 0.1667, 0.2562], ["H", 0.8333, 0.5, 0.2562], ["H", 0.0, 0.8333, 0.2562], ["H", 0.0, 0.3333, 0.2562], ["Y", 0.4024, 0.9667, 0.8018], ["O", 0.9482, 0.1403, 0.6907], ["O", 0.0043, 0.1851, 0.9072], ["Y", 0.7313, 0.6252, 0.7891], ["Y", 0.8446, 0.9742, 0.6586], ["Y", 0.0035, 0.3391, 0.6622], ["Y", 0.0729, 0.6538, 0.782], ["O", 0.1795, 0.8483, 0.6313], ["O", 0.6734, 0.7005, 0.9157], ["O", 0.8367, 0.3501, 0.6892], ["O", 0.573, 0.1418, 0.8942], ["O", 0.18, 0.4991, 0.7777], ["O", 0.6357, 0.4677, 0.8757], ["O", 0.9659, 0.3412, 0.8471], ["O", 0.1955, 0.4231, 0.6936], ["O", 0.152, 0.5097, 0.9108], ["Y", 0.6635, 0.5998, 0.6611], ["La", 0.3074, 0.8208, 0.8668], ["O", 0.0021, 0.5039, 0.9655], ["O", 0.3184, 0.6797, 0.9667], ["O", 0.7115, 0.9356, 0.8886], ["La", 0.624, 0.7003, 0.8691], ["O", 0.8463, 0.6635, 0.9624], ["La", 0.8017, 0.1578, 0.7257], ["O", 0.155, 0.182, 0.7749], ["La", 0.4378, 0.2288, 0.8723], ["Y", 0.0168, 0.6857, 0.6543], ["O", 0.2458, 0.7383, 0.8157], ["La", 0.8629, 0.5181, 0.858], ["O", 0.0012, 0.5014, 0.6316], ["Y", 0.333, 0.2338, 0.8043], ["O", 0.5881, 0.723, 0.7828], ["O", 0.7914, 0.7084, 0.8356], ["O", 0.5342, 0.4122, 0.7885], ["Y", 0.2082, 0.5516, 0.7294], ["O", 0.8763, 0.684, 0.6878], ["Y", 0.4835, 0.8149, 0.6638], ["O", 0.6604, 0.2905, 0.7388], ["O", 0.5562, 0.9064, 0.8286], ["Y", 0.6777, 0.2798, 0.7874], ["O", 0.5453, 0.3996, 0.69], ["O", 0.6363, 0.8341, 0.9646], ["La", 0.4379, 0.0363, 0.9381], ["O", 0.2522, 0.3562, 0.8301], ["Y", 0.622, 0.7564, 0.7319], ["La", 0.7299, 0.1132, 0.861], ["La", 0.2951, 0.2873, 0.6666], ["O", 0.1609, 0.3258, 0.6321], ["O", 0.6556, 0.777, 0.6854], ["La", 0.3958, 0.6037, 0.931], ["O", 0.6548, 0.8194, 0.6318], ["O", 0.6523, 0.3056, 0.9639], ["O", 0.3589, 0.1739, 0.6331], ["O", 0.4174, 0.1402, 0.7718], ["Y", 0.1885, 0.1794, 0.9327], ["O", 0.3633, 0.6238, 0.8633], ["O", 0.3151, 0.1166, 0.7148], ["O", 0.3382, 0.1655, 0.9646], ["O", 0.508, 0.9943, 0.6337], ["Y", 0.0378, 0.2758, 0.8047], ["O", 0.2601, 0.0342, 0.8314], ["Y", 0.725, 0.9595, 0.7922], ["O", 0.5646, 0.9932, 0.7668], ["Y", 0.8001, 0.9373, 0.9324], ["Y", 0.0106, 0.8981, 0.8322], ["O", 0.684, 0.3679, 0.6311], ["O", 0.193, 0.8576, 0.9653], ["Y", 0.4795, 0.325, 0.7379], ["La", 0.3736, 0.6132, 0.8112], ["O", 0.9168, 0.0434, 0.8232], ["O", 0.6724, 0.5813, 0.7405], ["O", 0.402, 0.7476, 0.7173], ["La", 0.5836, 0.2015, 0.6644], ["La", 0.6742, 0.486, 0.9306], ["O", 0.4805, 0.4865, 0.6327], ["O", 0.5714, 0.1841, 0.8289], ["O", 0.0213, 0.5735, 0.7363], ["O", 0.0577, 0.7488, 0.8669], ["O", 0.2844, 0.0644, 0.9072], ["Y", 0.9571, 0.3334, 0.934], ["O", 0.9967, 0.0018, 0.9616], ["O", 0.9787, 0.8121, 0.7872], ["O", 0.8417, 0.6761, 0.6298], ["Y", 0.1686, 0.3847, 0.8751], ["O", 0.8182, 0.1446, 0.9626], ["O", 0.2319, 0.8555, 0.7598], ["Y", 0.8143, 0.5072, 0.717], ["O", 0.8383, 0.2052, 0.7805], ["O", 0.3312, 0.3584, 0.9015], ["La", 0.0851, 0.9838, 0.7478], ["O", 0.8197, 0.9459, 0.7472], ["O", 0.014, 0.0006, 0.6325], ["La", 0.0857, 0.6872, 0.9299], ["O", 0.5889, 0.0244, 0.6966], ["O", 0.8348, 0.1572, 0.634], ["O", 0.8737, 0.4711, 0.9087], ["O", 0.8473, 0.5011, 0.7996], ["O", 0.495, 0.4971, 0.9636], ["Y", 0.4183, 0.9797, 0.7321], ["O", 0.3431, 0.8152, 0.9139], ["O", 0.3304, 0.6702, 0.6335], ["O", 0.1597, 0.3363, 0.9624]]}, "definitions": "The barrier for holes is the channel's valence edge less the insulator's, and that for electrons is the insulator's conduction edge less the channel's. By our own rule, the glass's valence edge passes over one filled level for every 20 anions, which in oxides usually puts it 0.2 to 0.7 eV under the highest, and with nitrogen can put it further. Its conduction edge passes over up to as many empty levels that are spread over fewer than ten atoms.", "run_times": ["r²SCAN and HSE06 on the channel's crystal (8 atoms): 8 s on 16 vCPUs (Intel Xeon).", "melt, quench and vibrations of the glass with PET-MAD, 6 runs (95 atoms): 1,734 to 2,114 s each on 4 vCPUs (AMD EPYC).", "r²SCAN relaxation of the glass in the DFT code, 6 runs (95 atoms): 116 to 530 s each on 16 vCPUs (AMD EPYC, Intel Xeon).", "levels of the glass in the DFT code, once with HSE06 and twice with dielectric-dependent PBE0, 6 runs (95 atoms): 254 to 1,457 s each on 16 vCPUs (AMD EPYC, Intel Xeon).", "melt and quench of the insulator on the channel with PET-MAD, 10 runs (270 atoms): 1,200 to 3,669 s each on 16 vCPUs (AMD EPYC).", "r²SCAN relaxation of the stack in the DFT code, 10 runs (366 atoms): 205 to 463 s each on 16 vCPUs (AMD EPYC, Intel Xeon)."]}